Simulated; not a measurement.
{"formula": "Bi2W2O9", "space_group": "Pbcn", "property": "point defect", "of": {"defect": "F on O's site", "site": ["O", "8d", 0.2498, 0.012, 0.4141]}, "method": {"name": "HSE06 supercell at one k-point, with the atoms held where r²SCAN left them after a search in PBEsol, and corrected for its size", "program": "VASP 6.6.1, with our DFT code for the band gap and the permittivities, and pydefect 0.10.1 for the correction", "known_error": "Twenty donors' levels were 0.13 eV from measured ones on average, but the eight deeper than 0.1 eV were 0.3 off and the worst 1.2."}, "notes": ["Only the nearest neighbours are listed, so longer bonds may be left out.", "In such a compound of Bi and W, HSE06's gap may be too wide as well as too narrow, and the levels' depths err with it."], "caution": "Some of these results are doubtful; see the notes after them.", "structure": {"cell": {"a": 23.836, "b": 5.436, "c": 5.458}, "sites": [["Bi", "8d", 0.1963, 0.2282, 0.1342], ["W", "8d", 0.0764, 0.2543, 0.6666], ["O", "4c", 0, 0.6911, 0.25], ["O", "8d", 0.0655, 0.0424, 0.4254], ["O", "8d", 0.0879, 0.4694, 0.9937], ["O", "8d", 0.1515, 0.1809, 0.7268], ["O", "8d", 0.2498, 0.012, 0.4141]], "relaxed_in": "r²SCAN", "starting_structure": "a measured one from the Crystallography Open Database"}, "values": {"host_band_gap_eV": 3.57, "stable_charges": null, "transition_levels": null}, "ground_state": {"method": "r²SCAN", "program": "our DFT code", "energy_above_hull_meV_per_atom": 0, "magnetic_order": "none"}, "notes_on_the_results": {"notes": ["Charges from +1 to −1 were calculated, in a supercell of 208 atoms whose images lie 10.9 Å apart. There, at one mean-value k-point, away from Γ, VASP relaxed 13 defect structures with PBEsol, and then, with r²SCAN, the best at each charge that the defect held. A relaxation stops, often at its first step in the second functional, once it is predicted to gain under 4 meV more in the first or 8 meV in the second, and that gain is counted. One that runs out of steps may have up to 50 meV left. The size correction (after Kumagai and Oba) uses a static permittivity of 31 to 56 by axis. Of three sites it is on the one that is lowest at a charge of +1, by 0.23 and 0.31 eV in PBEsol. Its other charges were started only there, and on another site its levels may differ. Of the nine sites that O has, only three were calculated.", "VASP then ran HSE06 on two of the defect's structures and on the perfect cell, with the atoms held. Those are the states that were stable in r²SCAN or might become so, and the hybrid hasn't tested any other charge. The valence-band top is the perfect cell's highest level, moved by r²SCAN's step from its k-point to the true top, and the gap of 3.6 eV is HSE06's by our DFT code. These values leave out spin–orbit coupling, which narrows the ground state's gap by 0.09 eV.", "The study in r²SCAN has these doubts. At a charge of −1, but for the move of the conduction-band bottom to HSE06's, electrons are bound hardly more deeply than in the perfect crystal, if at all, and may lie on the host. So that charge isn't counted. Whether a charge more negative than +1 is stable isn't known, since that turns on an energy that this method can't give. The hybrid ran only on its structures, so a level beside a charge of −1 isn't settled here either.", "A carrier that is widely spread in r²SCAN isn't shown to be localised in the hybrid. In so small a cell its exchange with itself and the size correction then make its level too deep, so that isn't settled.", "A charge of −1 isn't counted, since its last carriers may belong to the host, and stay near the defect only in so small a cell. But it may be a real state of the defect.", "As the Fermi level rises through the gap, the defect's charge seems to go from +1 to −1. (+1/−1) isn't settled, and came out 3.14 eV above the valence-band top and 0.43 eV below the conduction-band bottom. It takes more than one electron at once (negative U), and there the charge 0 lies 0.42 eV higher by a hydrogen-like estimate.", "Counting from the valence-band top, the study from r²SCAN's energies, in the same gap, has (+1/−1) at 3.38 eV. Not all of that study's levels are settled.", "At a charge of +1, it has 4 Bi at 2.31 to 2.63 Å and 5 O at 2.65 to 2.74 Å, where O had 4 Bi at 2.18 to 2.52 Å and 5 O at 2.72 to 2.76 Å. At a charge of −1, it has 4 Bi at 2.29 to 2.68 Å and 5 O at 2.66 to 2.74 Å, where O had 4 Bi at 2.18 to 2.52 Å and 5 O at 2.72 to 2.76 Å.", "At a charge of −1 the extra electrons spread widely from each of the search's usual starting structures that settled in PBEsol, whose conduction band lies too low. So four distorted starting structures were relaxed again at a k-point where that band lies 0.24 eV higher. None gave a settled structure with those electrons localised in the gap. A DX centre isn't ruled out.", "The remaining notes are on the crystal's structure and ground state.", "The crystal's relaxation began in space group Pna2_1 with 52 atoms in the primitive cell, and ended within 0.03 Å of the higher symmetry of space group Pbcn.", "Without spin–orbit coupling, a wide gap in r²SCAN of an oxide of Bi is typically within about 10% of the measured edge of absorption."]}, "run_times": {"this_property": ["Our DFT code, r²SCAN single point (52 atoms, 18 k-points): 45 s on 4 vCPUs (AMD EPYC).", "Our DFT code, r²SCAN single point (52 atoms, 50 k-points): 35 s on 16 vCPUs (AMD EPYC).", "Our DFT code, HSE06 single point with band energies (52 atoms, 18 k-points, bands at 4 k-points): 6.8 min on 32 vCPUs (AMD EPYC).", "Our DFT code, r²SCAN single point with band energies (52 atoms, 30 k-points, bands at 4 k-points): 36 s on 16 vCPUs (AMD EPYC).", "Our DFT code, r²SCAN DFPT Γ-point phonons, permittivity and Born charges with their ground state (52 atoms, 24 k-points, further k-points of its own for the field's response): 12 min on 16 vCPUs (AMD EPYC).", "pydefect, finite-size charge corrections, 17 runs: 2 to 5 s each on 4 vCPUs, summing to 64 s.", "Its runs, timed or not, include those on the perfect crystal, and the semilocal search for the defect's structures."]}}